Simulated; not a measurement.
{"material": "amorphous SiO₂/largely crystalline HfO₂ with an oxide layer of 50% Ba and 50% Tl, at 10.9×10¹⁴ cations/cm²", "family": "thinner and thicker dipole layers between amorphous silica and largely crystalline hafnia", "design": {"dopant": "Tl", "codopant": "Ba", "share": 50, "cations": 12}, "added_cations_1e14_per_cm2": {"Ba": 5.44, "Tl": 5.44}, "method": "Learned potentials made this structure. NEP89 quenched the two films, and PET-MAD relaxed them, and then, with every mass set to 25 u, melted the middle of the stack at 5000 K, held it at 3200 K for 4.5 ps, cooled it to 1400 K in 9 ps and then to 100 K, and relaxed it. r²SCAN at 500 eV (PAW, Γ point, dipole correction) then relaxed it for up to 12 steps, towards 0.12 eV/Å. Atoms tagged 0 stayed where the potentials put them, and those tagged 2 moved as one body. The undoped stacks' and crystalline oxides' values were calculated beforehand in the DFT code, with the same PAW files. A threshold shift is the vacuum step of a blank, which is the same stack with a layer of HfO₂, less this stack's. The blank's layer has as many cations as this one. What HSE06 adds to the blank is taken from a blank with eight. No cell was tested for whether bonds still join the silica to the hafnia.", "check_against_measurements": "At this dose the method failed its check. With La, Al and Y, mean shifts from the blank were 0.37 V off, where predicting no shift gives 0.29, though the three came out in the measured order. From the stack with no layer, which wasn't the check's zero, they were 0.20 V off. The measured values were interpolated or scaled from other doses, and the other elements and quantities are unchecked at this one. No measured shift was compared for Ba. No measured shift was compared for Tl.", "limits": "There is no silicon channel, gate metal or fixed charge, and the layer was put at the interface by hand. The potentials have no explicit long-range electrostatics. PET-MAD's energies favour large dipoles more than r²SCAN's do, so it probably exaggerates differences between layers. The slab's free faces can set its gap. The melt's height is fixed by an assumed volume for each oxide, which the added thickness mostly repeats.", "note": "This is one small glass. Its step scatters from glass to glass by 0.6 to 1.2 V, depending on the layer, so only the mean of many is a prediction. A state's shares are as the DFT code divides it among the atoms, and another division would give other shares.", "zero_of_the_shifts": "The blank only adds HfO₂ to HfO₂, which should shift nothing, yet its vacuum step lies 0.41 ± 0.05 V from that of the stack with no layer, for an unknown cause. So the zero of these shifts is unsure by about that much, and those from the blank were mostly more negative than the measured ones.", "threshold_shift_of_all_cells_V": {"mean": -1.543, "standard_error": 0.081, "cells": 124, "mean_from_the_stack_with_no_layer": -1.138}, "r2SCAN": {"vacuum_step_hafnia_less_silica_eV": -0.263, "slab_gap_eV": 3.04, "highest_filled_state_shares": {"O": 0.61, "Si": 0.01, "Hf": 0.02, "Ba": 0.02, "Tl": 0.35}, "lowest_empty_state_shares": {"O": 0.36, "Si": 0.05, "Hf": 0.0, "Ba": 0.03, "Tl": 0.56}, "threshold_shift_V": -1.582, "largest_force_left_eV_per_angstrom": 0.043, "dopants": {"Ba": {"effective_coordination_number": 5.46, "oxygen_bond_angstrom": 2.704, "share_of_its_oxygens_on_Si": 0.41, "share_of_its_oxygens_on_Hf": 0.74}, "Tl": {"effective_coordination_number": 3.23, "oxygen_bond_angstrom": 2.579, "share_of_its_oxygens_on_Si": 0.56, "share_of_its_oxygens_on_Hf": 0.67}}, "Si_O_Si_bridges": 42, "oxygens_on_one_Si": 12, "O_O_bonds": 0}, "structure_from_the_learned_potentials": {"cell_angstrom": [10.5, 10.5, 31.0], "elements": "O O Si O O O O Si Si O O Si O O O Si O O Si Si Si O O Si O O O Si O O Si Si O O O O O Si Si O O O Si Si O O Si O O Si O O O O O O O O O Si O Si Si O O O O Si Si O O Si O Hf O Hf O Hf Hf O O Hf Hf O O O O Hf O O O O O O O Hf O Hf O Hf O Hf O O Hf O O Hf O O O Hf O Hf O O O O O Hf O O O Hf O O O O Hf Hf O Hf Hf Hf O O O Hf O O O O O Hf O Ba Ba Tl Tl Ba O O Tl Tl Ba O Ba Tl O Ba O O Tl O O", "tags": "011101000101001110010010000011001100010010101110111010100001101011110111112211121121222211222112111112122111222222221111121112121221121222211222111111111111111111111", "positions_angstrom": [[2.293, 9.936, 7.29], [7.958, 0.638, 9.97], [5.293, 8.983, 11.437], [3.49, 4.463, 13.337], [10.026, 10.475, 7.496], [9.38, 8.523, 11.257], [7.614, 9.796, 6.187], [3.198, 8.731, 6.696], [0.568, 2.601, 8.763], [6.001, 8.705, 12.861], [9.346, 1.275, 5.399], [2.409, 5.433, 12.61], [1.461, 1.271, 8.771], [9.196, 4.045, 5.53], [6.882, 6.701, 14.38], [6.84, 7.044, 9.487], [5.72, 7.833, 10.338], [6.15, 9.936, 8.342], [1.002, 10.329, 8.19], [6.315, 8.282, 14.447], [3.392, 6.002, 7.572], [3.493, 7.612, 7.849], [7.516, 9.213, 14.961], [0.441, 7.893, 5.896], [5.853, 1.203, 6.381], [0.282, 7.858, 7.537], [1.754, 5.787, 7.639], [6.083, 5.442, 6.838], [8.135, 7.943, 8.977], [2.751, 5.441, 10.959], [0.398, 6.431, 8.348], [9.341, 2.633, 6.319], [7.869, 6.297, 10.642], [1.494, 3.773, 9.376], [2.081, 8.043, 5.624], [0.166, 2.857, 7.221], [4.703, 9.292, 6.214], [2.992, 4.222, 9.874], [6.062, 10.117, 6.726], [10.09, 9.16, 5.314], [2.022, 8.113, 16.107], [6.029, 2.026, 8.841], [2.03, 9.682, 15.585], [9.2, 10.286, 6.09], [0.787, 9.463, 9.573], [3.798, 3.047, 10.587], [0.162, 9.534, 11.058], [9.614, 5.577, 7.752], [10.129, 0.518, 11.433], [6.793, 5.616, 15.634], [9.777, 2.514, 9.725], [6.267, 6.156, 8.281], [2.86, 0.166, 16.545], [4.55, 5.86, 6.371], [0.909, 4.967, 12.953], [10.116, 6.56, 5.384], [7.469, 5.895, 6.064], [5.995, 3.833, 6.842], [8.076, 2.392, 7.299], [6.414, 0.555, 9.511], [5.612, 10.471, 10.811], [9.087, 5.544, 6.175], [9.005, 1.576, 10.794], [3.85, 4.76, 8.542], [1.176, 9.022, 12.171], [2.762, 9.555, 14.08], [3.7, 8.966, 11.661], [2.604, 8.589, 12.802], [6.465, 2.39, 7.324], [8.402, 2.375, 12.015], [0.012, 6.65, 9.894], [9.067, 7.358, 10.201], [6.445, 4.531, 22.044], [8.153, 0.495, 21.462], [4.667, 0.532, 23.676], [8.159, 1.794, 25.255], [9.609, 8.125, 18.279], [1.248, 5.899, 21.467], [6.484, 3.574, 19.94], [6.405, 2.945, 25.684], [6.844, 4.094, 15.061], [8.16, 3.284, 16.67], [9.905, 4.38, 24.153], [0.286, 1.861, 20.414], [4.666, 5.782, 23.67], [9.912, 0.503, 25.629], [1.156, 0.537, 23.672], [4.661, 7.042, 25.252], [9.646, 7.189, 21.443], [1.24, 9.86, 19.896], [9.915, 8.195, 25.682], [8.162, 8.51, 23.869], [4.664, 8.509, 23.864], [6.414, 10.189, 21.994], [8.148, 4.966, 19.931], [4.66, 1.794, 25.255], [5.356, 2.007, 20.368], [4.748, 5.866, 21.559], [1.205, 7.304, 19.921], [3.686, 7.022, 16.594], [3.211, 7.144, 21.378], [1.157, 1.795, 25.254], [9.488, 3.262, 15.106], [1.156, 3.261, 23.862], [1.158, 7.045, 25.249], [4.301, 10.035, 19.775], [0.928, 4.693, 19.893], [9.751, 3.535, 20.161], [6.416, 0.504, 25.627], [4.659, 3.256, 23.86], [2.908, 5.752, 25.614], [9.912, 9.632, 24.156], [8.155, 5.788, 23.672], [2.908, 4.375, 24.15], [8.156, 3.26, 23.864], [1.15, 5.785, 23.669], [2.681, 5.352, 16.812], [9.93, 4.61, 22.011], [8.523, 10.012, 19.821], [10.057, 8.62, 20.104], [6.571, 3.312, 18.018], [2.909, 8.192, 25.68], [2.897, 1.76, 21.476], [4.566, 0.557, 21.454], [9.935, 10.02, 22.011], [6.41, 5.752, 25.628], [2.888, 9.731, 22.002], [6.409, 8.194, 25.686], [2.92, 8.559, 20.003], [6.415, 9.627, 24.158], [8.167, 0.537, 23.673], [1.312, 0.601, 21.569], [8.021, 6.022, 21.636], [6.408, 4.379, 24.154], [8.093, 2.366, 20.768], [9.907, 2.946, 25.682], [2.909, 0.503, 25.622], [8.161, 7.042, 25.256], [2.908, 2.944, 25.68], [2.863, 4.71, 21.992], [9.621, 3.313, 18.139], [1.161, 8.512, 23.858], [9.906, 5.753, 25.624], [2.912, 9.628, 24.155], [5.037, 8.342, 15.449], [10.125, 0.557, 17.781], [5.338, 0.022, 17.306], [5.461, 4.211, 12.029], [7.152, 7.351, 18.381], [0.302, 5.967, 17.622], [6.381, 7.063, 21.32], [8.103, 5.679, 16.606], [2.694, 1.797, 12.221], [1.348, 3.3, 14.97], [8.886, 4.694, 13.019], [7.955, 1.346, 16.541], [8.81, 0.834, 14.174], [4.382, 3.581, 15.968], [3.788, 7.776, 18.38], [2.972, 3.243, 19.426], [2.657, 7.008, 13.108], [0.457, 10.144, 15.396], [9.7, 7.956, 15.003], [4.897, 4.848, 19.874], [5.403, 5.848, 16.416]]}, "structure_after_r2SCAN": {"cell_angstrom": [10.5, 10.5, 31.0], "elements": "O O Si O O O O Si Si O O Si O O O Si O O Si Si Si O O Si O O O Si O O Si Si O O O O O Si Si O O O Si Si O O Si O O Si O O O O O O O O O Si O Si Si O O O O Si Si O O Si O Hf O Hf O Hf Hf O O Hf Hf O O O O Hf O O O O O O O Hf O Hf O Hf O Hf O O Hf O O Hf O O O Hf O Hf O O O O O Hf O O O Hf O O O O Hf Hf O Hf Hf Hf O O O Hf O O O O O Hf O Ba Ba Tl Tl Ba O O Tl Tl Ba O Ba Tl O Ba O O Tl O O", "tags": "011101000101001110010010000011001100010010101110111010100001101011110111112211121121222211222112111112122111222222221111121112121221121222211222111111111111111111111", "positions_angstrom": [[2.293, 9.936, 7.29], [7.986, 0.596, 9.898], [5.307, 9.007, 11.353], [3.767, 4.542, 13.266], [10.026, 10.475, 7.496], [9.395, 8.556, 11.223], [7.614, 9.796, 6.187], [3.198, 8.731, 6.696], [0.568, 2.601, 8.763], [6.077, 8.751, 12.733], [9.346, 1.275, 5.399], [2.585, 5.41, 12.579], [1.461, 1.271, 8.771], [9.196, 4.045, 5.53], [7.024, 6.718, 14.118], [6.864, 7.068, 9.451], [5.735, 7.877, 10.246], [6.15, 9.936, 8.342], [1.002, 10.329, 8.19], [6.424, 8.267, 14.279], [3.392, 6.002, 7.572], [3.493, 7.612, 7.849], [7.578, 9.211, 14.866], [0.441, 7.893, 5.896], [5.853, 1.203, 6.381], [0.282, 7.858, 7.537], [1.754, 5.787, 7.639], [6.083, 5.442, 6.838], [8.164, 7.958, 8.929], [2.824, 5.43, 10.92], [0.398, 6.431, 8.348], [9.341, 2.633, 6.319], [7.876, 6.332, 10.608], [1.494, 3.774, 9.374], [2.081, 8.043, 5.624], [0.166, 2.857, 7.221], [4.703, 9.292, 6.214], [3.01, 4.189, 9.864], [6.062, 10.117, 6.726], [10.09, 9.16, 5.314], [2.21, 8.031, 15.955], [6.029, 2.026, 8.841], [2.186, 9.614, 15.48], [9.2, 10.286, 6.09], [0.826, 9.432, 9.548], [3.808, 2.995, 10.539], [0.202, 9.535, 11.03], [9.614, 5.577, 7.752], [10.178, 0.533, 11.346], [6.993, 5.602, 15.346], [9.759, 2.535, 9.696], [6.267, 6.156, 8.281], [2.992, 0.097, 16.454], [4.55, 5.86, 6.371], [1.138, 4.821, 12.958], [10.116, 6.56, 5.384], [7.469, 5.895, 6.064], [5.995, 3.833, 6.842], [8.076, 2.392, 7.299], [6.424, 0.562, 9.494], [5.605, 10.518, 10.784], [9.087, 5.544, 6.175], [9.004, 1.551, 10.734], [3.85, 4.76, 8.542], [1.21, 9.02, 12.138], [2.91, 9.551, 13.967], [3.715, 8.937, 11.542], [2.662, 8.574, 12.722], [6.465, 2.39, 7.324], [8.363, 2.321, 11.946], [0.014, 6.654, 9.891], [9.076, 7.389, 10.175], [6.711, 4.61, 21.691], [8.419, 0.573, 21.12], [4.941, 0.619, 23.322], [8.433, 1.881, 24.901], [9.842, 8.18, 17.946], [1.538, 5.965, 21.129], [6.746, 3.645, 19.623], [6.679, 3.032, 25.33], [7.072, 4.102, 14.721], [8.381, 3.295, 16.406], [10.179, 4.466, 23.799], [0.562, 1.949, 20.07], [4.941, 5.868, 23.317], [10.186, 0.59, 25.275], [1.43, 0.624, 23.318], [4.935, 7.128, 24.898], [9.88, 7.277, 21.095], [1.498, 9.939, 19.547], [10.189, 8.281, 25.328], [8.437, 8.597, 23.515], [4.938, 8.595, 23.51], [6.69, 10.256, 21.644], [8.421, 5.04, 19.576], [4.934, 1.881, 24.901], [5.646, 2.054, 20.016], [5.019, 5.95, 21.211], [1.458, 7.382, 19.606], [3.898, 6.942, 16.408], [3.466, 7.209, 21.062], [1.431, 1.881, 24.9], [9.686, 3.159, 14.821], [1.43, 3.348, 23.508], [1.432, 7.132, 24.895], [4.584, 10.072, 19.439], [1.198, 4.763, 19.562], [10.019, 3.618, 19.842], [6.69, 0.59, 25.273], [4.933, 3.342, 23.506], [3.183, 5.839, 25.26], [10.186, 9.718, 23.802], [8.429, 5.874, 23.318], [3.182, 4.462, 23.796], [8.431, 3.347, 23.51], [1.425, 5.872, 23.315], [2.917, 5.255, 16.642], [10.194, 4.688, 21.665], [8.791, 10.106, 19.478], [10.313, 8.694, 19.764], [6.791, 3.403, 17.7], [3.183, 8.279, 25.326], [3.177, 1.814, 21.1], [4.843, 0.618, 21.1], [10.205, 10.097, 21.657], [6.684, 5.839, 25.274], [3.153, 9.797, 21.645], [6.683, 8.28, 25.332], [3.169, 8.631, 19.697], [6.689, 9.714, 23.804], [8.441, 0.623, 23.32], [1.584, 0.679, 21.218], [8.285, 6.095, 21.287], [6.682, 4.466, 23.801], [8.37, 2.452, 20.445], [10.181, 3.032, 25.328], [3.183, 0.589, 25.268], [8.435, 7.128, 24.902], [3.182, 3.03, 25.326], [3.14, 4.774, 21.637], [9.872, 3.383, 17.806], [1.436, 8.598, 23.504], [10.18, 5.84, 25.27], [3.186, 9.714, 23.801], [5.132, 8.283, 15.248], [10.438, 0.676, 17.551], [5.585, -0.013, 17.036], [5.646, 4.194, 11.851], [7.367, 7.41, 18.102], [0.524, 6.007, 17.343], [6.651, 7.137, 20.95], [8.335, 5.671, 16.264], [2.775, 1.745, 12.211], [1.518, 3.26, 14.924], [9.088, 4.634, 12.849], [8.146, 1.362, 16.342], [8.958, 0.752, 14.035], [4.649, 3.518, 15.66], [4.086, 7.73, 18.16], [3.244, 3.33, 19.062], [2.703, 7.001, 13.039], [0.62, 10.075, 15.255], [9.791, 7.962, 14.92], [5.163, 4.912, 19.541], [5.606, 5.781, 16.143]]}, "run_times": ["melt and quench of 2 cells with the learned potential PET-MAD, 64 runs (165 atoms): 3,746 to 5,618 s each on 4 vCPUs (AMD EPYC).", "r²SCAN relaxation, 124 runs (165 atoms): 135 to 843 s each on 16 vCPUs (AMD EPYC, Intel Xeon).", "HSE06 single point, 4 runs (165 atoms): 507 to 550 s each on 16 vCPUs (AMD EPYC)."]}